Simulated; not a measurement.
{"formula": "Ca8Ir2Pd", "space_group": "Cm", "property": "electric field gradients and quadrupole couplings", "method": {"name": "r²SCAN", "program": "our DFT code", "known_error": "These runs use's own PAW data, which differ from the ground state's."}, "notes": ["The gradients are for atoms at rest. Vzz is the tensor's principal value of largest size. A coupling is the size of eQVzz/h, for the isotope's tabulated quadrupole moment Q (Stone, IAEA, INDC(NDS)-0833, 2021). A site's number counts its element's sites in the structure's order.", "Spin–orbit coupling is left out, which can move the gradients at and beside Ir. In our tests it moved some heavy elements' by next to nothing, and Bi's in Bi₂Se₃ by over half."], "caution": "Some of these results are doubtful; see the notes after them.", "values": {"sites": {"Ca1": {"Vzz_1e21_V_per_m2": 1.87, "asymmetry": 0.83, "isotope": "43Ca", "quadrupole_coupling_size_MHz": 1.85, "highest_NQR_line_MHz": 0.366}, "Ca2": {"Vzz_1e21_V_per_m2": 2.63, "asymmetry": 0.41, "isotope": "43Ca", "quadrupole_coupling_size_MHz": 2.59, "highest_NQR_line_MHz": 0.545}, "Ca3": {"Vzz_1e21_V_per_m2": -2.91, "asymmetry": 0.84, "isotope": "43Ca", "quadrupole_coupling_size_MHz": 2.87, "highest_NQR_line_MHz": 0.569}, "Ca4": {"Vzz_1e21_V_per_m2": 1.81, "asymmetry": 0.99, "isotope": "43Ca", "quadrupole_coupling_size_MHz": 1.78, "highest_NQR_line_MHz": 0.342}, "Ca5": {"Vzz_1e21_V_per_m2": 3.37, "asymmetry": 0.5, "isotope": "43Ca", "quadrupole_coupling_size_MHz": 3.32, "highest_NQR_line_MHz": 0.694}, "Ir": {"Vzz_1e21_V_per_m2": -10.8, "asymmetry": 0.2, "Vzz_axis": "at 79° to its shortest bond (to Ca)", "isotope": "191Ir", "quadrupole_coupling_size_MHz": 212, "highest_NQR_line_MHz": 107}, "Pd": {"Vzz_1e21_V_per_m2": -4.42, "asymmetry": 0.83, "isotope": "105Pd", "quadrupole_coupling_size_MHz": 70.5, "highest_NQR_line_MHz": 19.2}}}, "structure": {"cell": {"a": 8.784, "b": 12.81, "c": 5.923, "beta": 106.28}, "sites": [["Ca", "2a", 0, 0, 0], ["Ca", "2a", 0.2621, 0, 0.5939], ["Ca", "4b", 0.1255, 0.2734, 0.7908], ["Ca", "4b", 0.3303, 0.365, 0.3739], ["Ca", "4b", 0.4293, 0.1359, 0.1908], ["Ir", "4b", 0.1336, 0.1848, 0.2972], ["Pd", "2a", 0.6261, 0, 0.9536]], "relaxed_in": "r²SCAN", "starting_structure": "a calculated one from the Alexandria database"}, "ground_state": {"method": "r²SCAN", "program": "our DFT code", "energy_above_hull_meV_per_atom": 70, "magnetic_order": "none"}, "notes_on_the_results": {"notes": ["By Löwdin's projections in our DFT code, Ir's d orbitals hold 8.40 electrons, and dxy + dx²−y² − (dxz + dyz)/2 − dz² is +0.01, with z along the axis of Vzz. These counts move charge from anions to cations, so they compare only between sites with like neighbours, and to about 0.03 electron. A positive imbalance makes Vzz more positive, but uneven p orbitals, which aren't counted, often outweigh it.", "The gradient at Pd is what is left of large parts that cancel. In our repeats of gradients over 0.3 × 10²¹ V/m² that passed our other checks, our DFT code's and VASP's sizes differed by over a quarter at 3 of 36 sites of Pd.", "The gradient at Ir is less sure than the known error says.", "At Ca1, Ca2, Ca3, Ca4, Ca5 and Pd, a coarser mesh of k-points may change the gradient by up to a quarter, or by 0.04 × 10²¹ V/m² where it is small.", "Where the asymmetry is near 1, Vzz's sign and axis say little."]}, "run_times": {"this_property": ["Our DFT code, r²SCAN single point with electric field gradients (11 atoms, 640 k-points): 5.1 min on 4 vCPUs (Intel Xeon).", "Our DFT code, r²SCAN single point with electric field gradients on a coarser k-mesh as a check (11 atoms, 324 k-points): 1.7 min on 4 vCPUs (Intel Xeon).", "Our DFT code, r²SCAN single point (11 atoms, 324 k-points): 62 s on 16 vCPUs (Intel Xeon).", "Together these used 44 vCPU-minutes."]}}